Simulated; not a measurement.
{"formula": "Sr3B2S6", "space_group": "C2/m", "property": "Bader charges", "method": {"name": "r²SCAN, with Bader's analysis of the density", "program": "our DFT code", "known_error": "In our tests on over 100 crystals, our DFT code's and VASP's mean charges of an element differed by 0.01 e in the median, and by about 0.3 e at most, in perchlorates, where our DFT code's match a calculation with all the electrons."}, "notes": ["Sites are numbered by element in the order of the structure's list, and are given only where an element's atoms differ by 0.05 e or more.", "A Bader charge is not an oxidation state: in a salt it's usually smaller, and in an alloy it also counts how the atoms share the space.", "Our own script averages the atoms' charges, and gives any maximum of the density on a bond between two like atoms of a non-metal or metalloid to those atoms.", "The remaining notes are on the crystal's structure and ground state.", "The gap in r²SCAN is typically 20 to 30% too narrow, by our tests."], "caution": "The crystal's structure or ground state is in some doubt; see the notes after the results.", "values": {"mean_charges_e": {"Sr": 1.58, "B": 1.74, "S": -1.37}, "charges_of_unlike_sites_e": {"S1": -1.41, "S2": -1.35}, "mean_basin_volumes_Å3": {"Sr": 19.8, "B": 4.2, "S": 32.3}}, "structure": {"cell": {"a": 7.123, "b": 6.491, "c": 11.605, "beta": 100.73}, "sites": [["Sr", "2a", 0, 0, 0], ["Sr", "4i", 0.1759, 0, 0.3513], ["B", "4i", 0.2511, 0, 0.761], ["S", "4i", 0.3053, 0, 0.6111], ["S", "8j", 0.1969, 0.2382, 0.8274]], "relaxed_in": "r²SCAN", "starting_structure": "a calculated one from the Alexandria database"}, "ground_state": {"method": "r²SCAN", "program": "our DFT code", "energy_above_hull_meV_per_atom": 85, "magnetic_order": "none"}, "notes_on_the_results": {"notes": ["The remaining notes are on the crystal's structure and ground state.", "The crystal lies 85 meV per atom above another structure of this formula, a measured one (COD 1510829) in space group C2/c."]}, "run_times": {"this_property": ["Our DFT code, r²SCAN single point with Bader charges (11 atoms, 180 k-points): 17 s on 4 vCPUs (AMD EPYC)."]}}